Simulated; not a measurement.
{"formula": "Cs2GaF5", "space_group": "P4/mmm", "property": "refractive index and optical absorption", "method": {"name": "r²SCAN by independent particles, moved to HSE06's gap, without excitons, local fields, phonons or spin–orbit coupling", "program": "dft", "known_error": "In our tests on 54 crystals with direct gaps over 1.2 eV, it missed the refractive index measured below the gap by 3% on average, while Abbe numbers were about a quarter too high, and absorption near the edge was often only half the measured."}, "notes": ["The onsets rest on HSE06's gap, which is too narrow in such halides, and leave out excitons, which lower a real edge and so take back part of that error. In our tests on five, that gap lay from 1.5 eV under the measured edge of absorption to 0.3 above it.", "The remaining notes are on the crystal's structure and ground state.", "The gap of a halide in r²SCAN is typically 25 to 35% too narrow, by our tests."], "structure": {"cell": {"a": 6.572, "c": 3.991}, "sites": [["Cs", "2e", 0, 0.5, 0.5], ["Ga", "1a", 0, 0, 0], ["F", "1b", 0, 0, 0.5], ["F", "4j", 0.2012, 0.2012, 0]], "relaxed_in": "r²SCAN", "starting_structure": "a calculated one, made by putting other elements into a structure from the Materials Project or the Crystallography Open Database and relaxing it with the learned potential PET-OMat"}, "values": {"refractive_index_at_long_wavelengths": 1.44, "electronic_permittivity": 2.08, "refractive_index_at_589_nm": 1.45, "birefringence_at_long_wavelengths": 0.004, "birefringence_at_589_nm": 0.005, "abbe_number": 89, "onset_of_direct_absorption_at_1_per_μm_eV": 8.07, "onset_above_band_gap_eV": 0.38, "onset_of_direct_absorption_at_10_per_μm_eV": 9.46, "direct_absorption_at_589_nm_per_μm": 0, "efficiency_of_an_ideal_solar_cell_0.5_μm_thick_by_direct_absorption_percent": 0.0}, "ground_state": {"method": "r²SCAN", "program": "dft", "energy_above_hull_meV_per_atom": 0, "magnetic_order": "none"}, "notes_on_the_results": {"notes": ["Every transition is moved up by 1.22 eV, which makes the least direct gap 7.86 eV, as in HSE06. The band gap in HSE06 is 7.69 eV, and without phonons nothing is absorbed between the two.", "The transition across r²SCAN's least direct gap, at Γ, is forbidden or nearly so: its Kane energy 2|p|²/m is under 0.01 eV. The first transition at that point whose mean Kane energy is 1 eV or more lies 0.20 eV higher.", "The polarisations' onsets lie close together: their spread, from where one reaches 1 per μm to where all do, is 0.05 eV.", "Up to 15 eV, the mean ε₂, smoothed by 0.1 eV, has a peak of 2.7 at 14.5 eV."]}, "run_times": {"this_property": ["HSE06 single point with band energies (8 atoms, 45 k-points, bands at 5 k-points): 8 s on 16 vCPUs (AMD EPYC).", "r²SCAN single point with independent-particle optics (8 atoms, 90 k-points, 45-point k-mesh for the optics, 72 bands, k·p interpolation between the k-points): 21 s on 4 vCPUs (AMD EPYC).", "r²SCAN single point with independent-particle optics (8 atoms, 90 k-points, 1 k-point for the optics, 24 empty bands): 7 s on 4 vCPUs (AMD EPYC).", "Together these used 4.0 vCPU-minutes."]}}